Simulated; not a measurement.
{"formula": "YNi3AuB", "space_group": "P6/mmm", "property": "optical response and colour of a metal", "method": {"name": "r²SCAN", "program": "dft", "known_error": "In our tests on 21 metals, its reflectance near 633 nm missed the measured one by 4 percentage points in the median, but by 19 to 28 in copper, TiN and AuAl₂, and in an earlier test by 38 in VN."}, "notes": ["The spectrum is that of independent particles, without local fields or spin–orbit coupling. The free electrons' damping isn't calculated, but taken as 0.1 eV. The transitions between bands are smeared by 0.1 eV, and their lifetimes, which would smooth peaks and dips, are left out.", "A reflectance is a flat surface's at normal incidence, and the colour is that of its mirror reflection in daylight. They and ε are means over polarisations. The film is free-standing and has that mean ε, and the sunlight is AM1.5G. The sphere is far smaller than the wavelength, and a value for a range is a mean over photon energy.", "The lowest plasmon is taken as the first energy at which ε₁ rises through zero with an ε₂ under 2, or under 5 if that zero is sharp."], "structure": {"cell": {"a": 5.115, "c": 7.138}, "sites": [["Y", "1a", 0, 0, 0], ["Y", "1b", 0, 0, 0.5], ["Ni", "6i", 0.5, 0, 0.3103], ["Au", "2c", "1/3", "2/3", 0], ["B", "2d", "1/3", "2/3", 0.5]], "relaxed_in": "r²SCAN", "starting_structure": "a calculated one, made by putting other elements into a structure from the Materials Project or the Crystallography Open Database and relaxing it with the learned potential PET-OMat"}, "values": {"unscreened_plasma_energy_of_free_electrons_eV": 4.11, "least_unscreened_plasma_energy_over_polarisations_eV": 3.67, "polarisation_of_plasmon_and_onset": "along c", "lowest_plasmon_eV": null, "interband_onset_eV": null, "reflectance_percent": {"450 nm": 49, "550 nm": 56, "633 nm": 59, "650 nm": 59}, "permittivity_at_633_nm": {"ε1": -5.5, "ε2": 18}, "interband_ε2": {"0.5 eV": 48, "0.75 eV": 53, "1 eV": 47, "1.25 eV": 30, "1.5 eV": 22, "2 eV": 17, "3 eV": 11, "5 eV": 5.9}, "plasmonic_quality_−ε1/ε2_at_633_nm": 0.31, "colour_CIELAB": {"L*": 80, "a*": 0, "b*": 7, "C*": 7}, "sunlight_absorbed_by_an_opaque_piece_percent": 39, "daylight_through_a_10_nm_film_percent": 28, "width_of_hyperbolic_range_eV": 0.0, "absorption_of_a_small_sphere_in_water_um2_per_um3": {"400 to 700 nm": 19, "700 to 1350 nm": 5.2}, "mean_interband_ε2_from_800_to_2500_nm": 40}, "ground_state": {"method": "r²SCAN", "program": "dft", "energy_above_hull_meV_per_atom": 0, "magnetic_order": "none"}, "notes_on_the_results": {"notes": ["The free electrons' plasma energy is 4.11 eV (3.7 across c and 4.9 along c). The plasmon is given for light polarised along c, where the crystal conducts best. That polarisation's ε₁ first rises through zero at 0.67 eV, but with an ε₂ of 49 that is too damped to count as a plasmon. That polarisation has no plasmon up to 24 eV.", "For light polarised along c, the ε₂ of the transitions between bands is already over 1 at 0.3 eV, the lowest energy that is looked at, so no onset is given.", "At 633 nm, by axis, ε is −1.7 + 18i across c and −13 + 18i along c. Depending on the polarisation, it reflects 54% across c and 69% along c, a contrast of 15 points.", "Between 0.5 and 5 eV, a small sphere of it in water absorbs with its most prominent peak at 3.92 eV, where its cross-section for each volume is 55 μm² per μm³ and ε is −0.60 + 6.0i for the polarisation that absorbs most. By 5 eV that cross-section has risen further, to 71. The sphere's plasmon needs ε₁ near −3.5 and a small ε₂.", "From 4.83 eV to 6.61 eV, ε₁ is negative for one polarisation and positive for another, and that is the widest of several such stretches. But to count as hyperbolic it has to be larger in size than ε₂ in both, and no such range is 0.05 eV wide. Within that stretch it comes nearest at 5.88 eV, where ε is 0.92 + 6.0i across c and −1.9 + 5.4i along c."]}, "run_times": {"this_property": ["r²SCAN single point with independent-particle optics (12 atoms, 486 k-points, 180 bands, k·p interpolation between the k-points): 2.6 min on 4 vCPUs (AMD EPYC)."]}}